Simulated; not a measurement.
{"fragment": "CH3CH2CH2CH2", "formula": "C4H9", "face": "CoSi(100)", "about": "Part of a network of reactions for the thermal atomic layer deposition of CoSi on itself. The slab was cut from the crystal at rev-vdW-DF2's lattice (a = 4.419 Å), and is 7.5 Å thick, with its lowest 50% of atoms held and Co and Si outermost. In rev-vdW-DF2 it had the lowest surface energy, by only 1 to 3%, of 29 endings of 6 low-index faces that aren't polar, each in its smallest cell, at chemical potentials midway between those of the film's equilibria with its two neighbouring solids. In rev-vdW-DF2's tests of this slab with Cl, CO and an adatom, a finer k-mesh than the energies' moved an energy of adsorption by up to 0.008 eV (0.5%), a wider cell (where the site was the same) by 0.005 eV (0.3%), and more held layers by 0.01 eV (0.7%), where the percentages are of those energies' mean size. The clean slab has no moment in rev-vdW-DF2, but r²SCAN+rVV10 has a magnetic state that is 20 meV an atom lower, which isn't used.", "method": "Plane-wave PAW DFT. rev-vdW-DF2 made the structures and vibrations, from starts that learned potentials proposed, and r²SCAN+rVV10, optB88-vdW and RPBE are single points on those structures. optB88-vdW is close kin to rev-vdW-DF2, so their agreement shows little, and RPBE has no dispersion, so it binds large fragments too weakly. A star marks what is adsorbed. Each fragment is alone in its cell on a clean face, where a film that grows is crowded and rough. Energies are electronic, with no zero-point energy unless they say so. The slab is Co48Si48, with its lowest 48 atoms held, in a cell of 1.17 nm² by 25 Å, with a dipole correction. Its k-mesh is 2×2 shifted for structures and 3×3 for energies, which are extrapolated from a Gaussian smearing of 0.2 eV. Each energy had a search for lower electronic states. rev-vdW-DF2's also tested for a magnet, and the other methods have spin only where it found one. Free molecules and solids were relaxed in rev-vdW-DF2 too, in cells and meshes of their own, and each method has one cutoff for them and the slab. Atoms count as bonded within 1.22 times the sum of their covalent radii plus 0.1 Å, and hollows of different stacking aren't told apart. Wavenumbers are with the slab held still, so by the reduced mass the stretch of a bond to one of its atoms is too low, by up to about half where that atom is much the lighter.", "search": "The learned potential PET-MAD relaxed 112 starts, which were made by docking it at random sites. It then tried 64 changes to the lowest. Another learned potential relaxed 144 more starts. DFT relaxed 5 of the proposed structures.", "known_errors": ["Against 9 binding energies of H, O and small molecules on Ru, Rh and Ir, derived from measurements, the mean absolute error was 0.33 eV (29% of the mean size) in rev-vdW-DF2, 0.49 (43%) in r²SCAN+rVV10, 0.33 (29%) in optB88-vdW and 0.29 (25%) in RPBE. In rev-vdW-DF2, all of them were too strong. RPBE's error is mostly that of NH₃ and two alkanes, which it binds too weakly or not at all. In rev-vdW-DF2, 7 differences between them of over 0.2 eV (0.61 on average) were 25% off, and 100% had the right sign. So rev-vdW-DF2 missed our pass mark (0.2 eV and 25%, with differences under 50% off and 85% right in sign). Trends between faces are barely tested. No measured case had a halogen, a precursor or a large ligand, or was on Mo or a compound.", "A random 75 early fragments were searched again, about three times as hard and from another seed. In rev-vdW-DF2 that found a state over 0.1 eV lower (3% of a mean formation energy) in 6 of them, by at most 0.8 eV. The larger ones among them had had about 50 to 65 starts on PET-MAD, where later ones have 112."], "first_starts_that_became_something_else_on_PET-MAD": {"CH3CH2CHCH2* + H*": 1}, "formation_energy_eV": {"reaction": "4 CH4(g) → CH3CH2CH2CH2* + 3.5 H2(g)", "rev-vdW-DF2": 1.69, "r²SCAN+rVV10": 1.81, "optB88-vdW": 1.67, "RPBE": 3.12, "range": "1.45 eV, 70% of their mean size (0.14 eV without RPBE)", "signs": "agree"}, "in_rev-vdW-DF2": {"bonded": "C to 1 Si", "bonds_to_the_slab_Å": {"C1–Si(s)": [1.94]}, "own_bonds_Å": {"C1–H3": 1.14, "C1–C4": 1.53, "C4–C7": 1.53, "C7–C10": 1.52}, "bader_charge_e": -0.58, "bader_charges_e": {"C1": -0.63, "C4": 0.06, "C7": 0.06, "C10": 0.03}, "work_function_eV": {"clean": 4.79, "with_it": 4.24}, "largest_move_of_a_slab_atom_Å": 0.07, "poses_and_their_eV_above_it_on_the_structures_mesh": [["C to 1 Si", 0.0], ["C to 1 Si; H to 1 Co", 0.0], ["C to 1 Si; H to 1 Co", 0.04], ["C to 1 Si; H to 1 Co (×2)", 0.08]], "structure_Å": "C1 0.00 0.00 1.83; H2 -0.78 -0.65 2.25; H3 -0.49 1.03 1.81; C4 1.25 0.11 2.72; H5 0.94 0.40 3.74; H6 1.89 0.92 2.33; C7 2.08 -1.17 2.81; H8 2.96 -0.99 3.45; H9 2.54 -1.40 1.80; C10 1.32 -2.40 3.29; H11 1.98 -3.28 3.36; H12 0.88 -2.22 4.29; H13 0.50 -2.67 2.61; Si(s) 0.44 -0.63 0.05"}, "run_times": ["a search for a fragment's poses with the learned potential PET-MAD (109 atoms): 602 s on 16 vCPUs (AMD EPYC).", "relaxations with a learned potential, and not DFT (109 atoms): 28 s on one shared H100.", "rev-vdW-DF2 relaxation of a slab, 6 runs (96 to 109 atoms): 26 to 291 s each on 16 vCPUs (AMD EPYC).", "rev-vdW-DF2 single point on a slab, with a search for lower electronic states, 3 runs (96 to 109 atoms): 18 to 582 s each on 16 vCPUs (AMD EPYC).", "r²SCAN+rVV10 single point on a slab, with a search for lower electronic states, 2 runs (96 to 109 atoms): 173 to 238 s each on 16 vCPUs (AMD EPYC).", "optB88-vdW single point on a slab, with a search for lower electronic states, 2 runs (96 to 109 atoms): 42 to 77 s each on 16 vCPUs (AMD EPYC).", "RPBE single point on a slab, with a search for lower electronic states, 2 runs (96 to 109 atoms): 36 to 69 s each on 16 vCPUs (AMD EPYC).", "rev-vdW-DF2 force constants of an adsorbate by finite differences in the DFT code, 3 runs (109 atoms): 518 to 914 s each on 16 vCPUs (AMD EPYC)."]}